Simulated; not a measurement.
{"formula": "Gd2Si2O7", "space_group": "P2_1/c", "property": "pair of antisites", "of": {"defect": "Gd and Si on each other's sites", "ends_as": "another defect, in which an exchanged atom lies far from the site that it was given", "charge": 0}, "method": {"name": "r²SCAN supercell, relaxed in a fixed cell", "program": "dft", "known_error": "It wasn't checked against measurement; in our tests larger cells changed it by up to 0.52 eV, and may change it by more where the two atoms aren't neighbours or leave their sites."}, "notes": ["Two nearby atoms of unlike elements, from among Gd and Si, were exchanged in a ferrimagnetic supercell of 88 atoms that repeats every 9.3 Å, and all atoms were relaxed in the fixed cell.", "Only the neutral defect was calculated, though in a crystal with a gap a charged one may cost less.", "An element's sites are numbered in the order in which the structure lists them.", "The remaining notes are on the crystal's structure and ground state.", "The measured crystal that matches it was made under high pressure, and may be only metastable at normal pressure.", "A real form can lie above another if it is made at high pressure or temperature. DFT can also misrank two forms, as r²SCAN puts rutile above anatase, and hcp Co above bcc.", "The gap in r²SCAN is typically 20 to 30% too narrow, by our tests.", "r²SCAN can choose the wrong magnetic order, or give one to a crystal that really has none."], "caution": "Some of these results are doubtful; see the notes after them.", "structure": {"cell": {"a": 6.561, "b": 6.658, "c": 12.551, "beta": 107.79}, "sites": [["Gd", "4e", 0.0284, 0.1084, 0.3624], ["Gd", "4e", 0.3483, 0.1783, 0.1545], ["Si", "4e", 0.2098, 0.5766, 0.3894], ["Si", "4e", 0.3967, 0.674, 0.085], ["O", "4e", 0.0033, 0.7217, 0.3328], ["O", "4e", 0.1619, 0.108, 0.9601], ["O", "4e", 0.2241, 0.0113, 0.5487], ["O", "4e", 0.2901, 0.6685, 0.6505], ["O", "4e", 0.2972, 0.5092, 0.2873], ["O", "4e", 0.3742, 0.0901, 0.341], ["O", "4e", 0.4074, 0.7167, 0.4683]], "relaxed_in": "r²SCAN", "starting_structure": "a measured one from the Crystallography Open Database"}, "values": {"energy_to_exchange_two_nearby_atoms_eV": 4.79}, "ground_state": {"method": "r²SCAN", "program": "dft", "energy_above_hull_meV_per_atom": 12, "magnetic_order": "ferrimagnetic", "kind_of_order_is_decided_in_this_method": false}, "notes_on_the_results": {"notes": ["The cheapest pair is Gd2–Si2 (3.18 Å), whose exchange takes 4.79 eV.", "The exchanged Si ends 1.8 Å from the site that it was given, so the energy is that of what the swap turns into, and not of a plain pair of antisites. The distances that shorten by 0.4 Å or more, to under 3.6 Å, are 1 Gd–O from 3.10 to 2.37 Å, 3 O–Si from 2.37 to 1.66 Å, 2 Gd–O from 3.02 to 2.51 Å, 1 O–Si from 3.74 to 1.73 Å, 1 Gd–O from 3.48 to 2.57 Å, 1 Gd–O from 3.28 to 2.83 Å and 23 more, which may include new bonds. In all, 1 Si, 1 Gd and 4 O move by 0.6 to 1.8 Å.", "The exchanged atoms' moments: Gd +6.8 μB, against +6.9 on its own site. Each is counted in a sphere whose size follows the atom's shortest bond, so part of a change can come from that. The crystal's gap in r²SCAN is 4.52 eV, and the swap leaves 2.0 electrons in it, about 0.4 eV above the valence band. Its empty levels lie down to about 0.2 eV under the conduction band.", "One Gd lies 6.4 Å away, about as far as the supercell reaches, yet its bond to one O, which is 5.1 Å from the defect, goes from 2.53 to 2.75 Å. So the distortion may be that of the defect and its copies together, and a lone one's may differ. A learned potential (PET-OMat) gave DFT its first guesses, and found no other low minimum by pushing the atoms around this pair, leaving aside any in which it goes back. Also relaxed: Gd1–Si1 (3.32 Å), 0.47 eV higher; Gd2–Si2 (3.51 Å), 1.07 eV higher; Gd1–Si2 (3.09 Å), 1.33 eV higher. Further pairs were relaxed only with that potential, which puts Gd2–Si1 (3.60 Å), Gd2–Si2 (3.45 Å), Gd1–Si1 (3.08 Å) and Gd2–Si1 (3.18 Å) higher, though it can misrank them.", "The remaining notes are on the crystal's structure and ground state.", "The crystal lies 12 meV per atom above another structure of this formula, a measured one (COD 8103805) in space group P-1.", "The magnetic order is undecided, since the lowest states are too close to rank with confidence. Its opposed Gd moments are equal, as in an antiferromagnet, and it counts as ferrimagnetic only because no symmetry relates their sites."]}, "run_times": {"this_property": ["The learned potential PET-OMat, relaxations of a supercell with an antisite pair (88 atoms, 8 defect positions): 2.2 min on 16 vCPUs (Intel Xeon).", "r²SCAN relaxation in a fixed cell, 5 runs (88 atoms, 9 k-points, spin-polarised): from 61 s (6 steps) to 3.2 min (8 steps) on 16 vCPUs, summing to 8.9 min.", "r²SCAN single point, 5 runs (88 atoms, spin-polarised): from 32 s to 2.5 min (both of those: 9 k-points) on 16 vCPUs, summing to 7.6 min.", "r²SCAN single point, 2 runs (44 atoms, spin-polarised): 29 s (18 k-points) and 1.9 min (36 k-points) on 4 vCPUs.", "Together these used 5.2 vCPU-hours.", "Its runs, timed or not, include those on the perfect crystal."]}}